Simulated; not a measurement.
{"formula": "CsLaZnTe3", "space_group": "Cmcm", "property": "spin–orbit splittings at the band edges", "method": {"name": "r²SCAN with spin–orbit coupling", "program": "dft", "known_error": "In our tests on 11 semiconductors with no atom heavier than tellurium, r²SCAN's split-off energies were typically 5% under the measured ones (in Carrier and Wei, arXiv:cond-mat/0403409), while its gaps are usually too narrow, and its spin splittings have had only one test against measurement (Sakano et al., arXiv:1205.3005)."}, "notes": ["The bands, and so the gap, were made self-consistent with spin–orbit coupling, with no atom moved.", "The crystal has an inversion, which with time reversal keeps every level twofold, so no band's spins are split.", "The remaining notes are on the crystal's structure and ground state.", "The gap in r²SCAN+rVV10 is typically 20 to 30% too narrow, by our tests.", "With spin–orbit coupling a gap in r²SCAN+rVV10 is usually too narrow, so it needn't be nearer the real one than the gap without."], "structure": {"cell": {"a": 4.548, "b": 16.606, "c": 12.138}, "sites": [["Cs", "4c", 0, 0.2582, 0.25], ["La", "4a", 0, 0, 0], ["Zn", "4c", 0, 0.5414, 0.25], ["Te", "4c", 0, 0.9426, 0.25], ["Te", "8f", 0, 0.3723, 0.5671]], "relaxed_in": "r²SCAN+rVV10", "starting_structure": "a measured one from the Crystallography Open Database"}, "values": {"r²SCAN_gap_without_the_coupling_eV": 1.97, "r²SCAN_gap_with_the_coupling_eV": 1.77, "valence_top_at": "Γ", "conduction_bottom_at": "Γ", "valence_spin_splitting_meV": 0, "valence_spin_splitting_coefficient_α_eV_Å": 0, "conduction_spin_splitting_meV": 0, "conduction_spin_splitting_coefficient_α_eV_Å": 0}, "measured": ["Measured: band gap 2.12 eV (orthorhombic, approximate)."], "ground_state": {"method": "r²SCAN+rVV10", "program": "dft", "energy_above_hull_meV_per_atom": 0, "magnetic_order": "none"}, "notes_on_the_results": {"notes": ["Without the coupling, neither edge is a threefold level that lies clear of the other bands, so no split-off energy is given."]}, "run_times": {"this_property": ["r²SCAN single point, 2 runs (12 atoms): 24 s (24 k-points) and 29 s (96 k-points) on 4 vCPUs.", "r²SCAN single point with band energies (12 atoms, 24 k-points, bands at 48 k-points): 12 s on 16 vCPUs (AMD EPYC).", "r²SCAN single point with band energies (12 atoms, 24 k-points, bands at 4 k-points): 14 s on 4 vCPUs (AMD EPYC).", "r²SCAN+SOC single point with band energies (12 atoms, 24 k-points, with a search for the band edges over many further k-points): 32 s on 16 vCPUs (AMD EPYC).", "Together these used 16 vCPU-minutes."]}}